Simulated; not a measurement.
{"series": "Ions by the loss of X from Si(OH)2X, in the gas", "what_changes": "the ligand X", "about": "These values are gathered from the members' own records, and the series may have further members that aren't given here. A pair of members is compared in the methods that have both. The methods disagree on it if two put it in opposite orders, each by more than any stated margin, and it's otherwise too close to tell if one is within that margin. Signs are counted likewise. A percentage is null where the mean size is within the margin. Agreement between methods doesn't show that they're right.", "quantities": [{"quantity": "the threshold at 0 K of dissociative attachment, with the electron on what is lost, in eV", "methods_and_checks": ["A threshold is the least energy that an electron has to bring for the parts at rest, with no barrier or resonance calculated, and a negative one means that the step gives out energy. Single points in PySCF, in a triple-zeta basis with diffuse functions (quadruple zeta for CCSD(T)), on ωB97X-D3(BJ) structures, with a shared spin–orbit shift and, unless the value is vertical, zero-point energy. A member may never have been made. Each ion has the lowest form that any start reached. Other isomers weren't searched for, and may lie lower. Thresholds of attachment aren't checked against measurements."], "members": [{"member": "e⁻ + SiH(OH)2 → Si(OH)2 + H⁻ (X = H)", "ωB97M-V": 0.79, "PBE0-D3(BJ)": 1.21, "r²SCAN-D4": 1.27, "B2GP-PLYP-D3(BJ)": 1.2, "CCSD(T)": 0.98}, {"member": "e⁻ + SiMe(OH)2 → Si(OH)2 + CH3⁻ (X = Me)", "ωB97M-V": 1.53, "PBE0-D3(BJ)": 1.93, "r²SCAN-D4": 1.96, "B2GP-PLYP-D3(BJ)": 1.75, "CCSD(T)": 1.62}, {"member": "e⁻ + SiF(OH)2 → Si(OH)2 + F⁻ (X = F)", "ωB97M-V": 1.03, "PBE0-D3(BJ)": 1.34, "r²SCAN-D4": 1.53, "B2GP-PLYP-D3(BJ)": 1.21, "CCSD(T)": 1.2}, {"member": "e⁻ + SiCl(OH)2 → Si(OH)2 + Cl⁻ (X = Cl)", "ωB97M-V": -1.01, "PBE0-D3(BJ)": -0.63, "r²SCAN-D4": -0.52, "B2GP-PLYP-D3(BJ)": -0.8, "CCSD(T)": -0.87}, {"member": "e⁻ + Si(OH)3 → Si(OH)2 + OH⁻ (X = OH, hydroxo)", "ωB97M-V": 1.51, "PBE0-D3(BJ)": 1.86, "r²SCAN-D4": 1.98, "B2GP-PLYP-D3(BJ)": 1.68, "CCSD(T)": 1.61}, {"member": "e⁻ + Si(OH)2(OMe) → Si(OH)2 + OCH3⁻ (X = OMe, methoxo)", "ωB97M-V": 1.16, "PBE0-D3(BJ)": 1.43, "r²SCAN-D4": 1.54, "B2GP-PLYP-D3(BJ)": 1.39, "CCSD(T)": 1.32}, {"member": "e⁻ + Si(OH)2(OEt) → Si(OH)2 + OEt⁻ (X = OEt, ethoxo)", "ωB97M-V": 1.06, "PBE0-D3(BJ)": 1.33, "r²SCAN-D4": 1.41, "B2GP-PLYP-D3(BJ)": 1.27, "CCSD(T)": 1.2}], "agreement": {"margin": 0.05, "all methods": {"on_each_member's_sign": {"agree": 7, "disagree": 0}, "on_each_pair's_order": {"agree": 17, "disagree": 1, "too_close_to_tell": 3}}, "PBE0-D3(BJ) against ωB97M-V": {"on_each_member's_sign": {"agree": 7, "disagree": 0}, "on_each_pair's_order": {"agree": 19, "disagree": 0, "too_close_to_tell": 2}, "mean_difference": 0.343, "mean_absolute_difference_as_percent_of_the_mean_size": 29.7, "mean_absolute_difference_in_changes_between_members_as_percent_of_their_mean_size": 8.5}, "r²SCAN-D4 against ωB97M-V": {"on_each_member's_sign": {"agree": 7, "disagree": 0}, "on_each_pair's_order": {"agree": 18, "disagree": 0, "too_close_to_tell": 3}, "mean_difference": 0.443, "mean_absolute_difference_as_percent_of_the_mean_size": 38.3, "mean_absolute_difference_in_changes_between_members_as_percent_of_their_mean_size": 7.8}, "B2GP-PLYP-D3(BJ) against ωB97M-V": {"on_each_member's_sign": {"agree": 7, "disagree": 0}, "on_each_pair's_order": {"agree": 18, "disagree": 0, "too_close_to_tell": 3}, "mean_difference": 0.233, "mean_absolute_difference_as_percent_of_the_mean_size": 20.1, "mean_absolute_difference_in_changes_between_members_as_percent_of_their_mean_size": 9.0}, "CCSD(T) against ωB97M-V": {"on_each_member's_sign": {"agree": 7, "disagree": 0}, "on_each_pair's_order": {"agree": 19, "disagree": 0, "too_close_to_tell": 2}, "mean_difference": 0.141, "mean_absolute_difference_as_percent_of_the_mean_size": 12.2, "mean_absolute_difference_in_changes_between_members_as_percent_of_their_mean_size": 5.0}}}, {"quantity": "the threshold at 0 K of dissociative ionisation, in eV", "methods_and_checks": ["A threshold is the least energy that an electron has to bring for the parts at rest, with no barrier or resonance calculated, and a negative one means that the step gives out energy. Single points in PySCF, in a triple-zeta basis with diffuse functions (quadruple zeta for CCSD(T)), on ωB97X-D3(BJ) structures, with a shared spin–orbit shift and, unless the value is vertical, zero-point energy. A member may never have been made. Each ion has the lowest form that any start reached. Other isomers weren't searched for, and may lie lower. The check that follows covers only the members that are marked as within it. On 16 measured thresholds of dissociative ionisation (of halomethanes, three hydrides and three carbonyls), ωB97M-V is off by a mean of 0.25 eV (2.1%), which passes the limit of 3% that was set beforehand, as do its trends."], "members": [{"member": "e⁻ + SiH(OH)2 → Si(OH)2⁺ + H + 2 e⁻ (X = H)", "ωB97M-V": 10.67, "PBE0-D3(BJ)": 10.74, "r²SCAN-D4": 10.74, "B2GP-PLYP-D3(BJ)": 10.7, "CCSD(T)": 10.84}, {"member": "e⁻ + SiMe(OH)2 → Si(OH)2⁺ + CH3 + 2 e⁻ (X = Me)", "ωB97M-V": 10.7, "PBE0-D3(BJ)": 10.8, "r²SCAN-D4": 10.62, "B2GP-PLYP-D3(BJ)": 10.69, "CCSD(T)": 10.81}, {"member": "e⁻ + SiF(OH)2 → Si(OH)2⁺ + F + 2 e⁻ (X = F)", "ωB97M-V": 13.49, "PBE0-D3(BJ)": 13.51, "r²SCAN-D4": 13.61, "B2GP-PLYP-D3(BJ)": 13.55, "CCSD(T)": 13.68}, {"member": "e⁻ + SiCl(OH)2 → Si(OH)2⁺ + Cl + 2 e⁻ (X = Cl)", "ωB97M-V": 11.7, "PBE0-D3(BJ)": 11.83, "r²SCAN-D4": 11.84, "B2GP-PLYP-D3(BJ)": 11.7, "CCSD(T)": 11.8}, {"member": "e⁻ + Si(OH)3 → Si(OH)2⁺ + OH + 2 e⁻ (X = OH, hydroxo)", "ωB97M-V": 12.34, "PBE0-D3(BJ)": 12.38, "r²SCAN-D4": 12.39, "B2GP-PLYP-D3(BJ)": 12.4, "CCSD(T)": 12.53}, {"member": "e⁻ + Si(OH)2(OMe) → Si(OH)2⁺ + OCH3 + 2 e⁻ (X = OMe, methoxo)", "ωB97M-V": 11.74, "PBE0-D3(BJ)": 11.75, "r²SCAN-D4": 11.72, "B2GP-PLYP-D3(BJ)": 11.88, "CCSD(T)": 12.0}, {"member": "e⁻ + Si(OH)2(OEt) → Si(OH)2⁺ + OEt + 2 e⁻ (X = OEt, ethoxo)", "note": "OEt keeps 1 imaginary mode, of up to 64i cm⁻¹, which pushing the atoms that way didn't remove.", "ωB97M-V": 11.72, "PBE0-D3(BJ)": 11.73, "r²SCAN-D4": 11.7, "B2GP-PLYP-D3(BJ)": 11.87, "CCSD(T)": 12.0}], "agreement": {"margin": 0.05, "all methods": {"on_each_member's_sign": {"agree": 7, "disagree": 0}, "on_each_pair's_order": {"agree": 17, "disagree": 3, "too_close_to_tell": 1}}, "PBE0-D3(BJ) against ωB97M-V": {"on_each_member's_sign": {"agree": 7, "disagree": 0}, "on_each_pair's_order": {"agree": 17, "disagree": 0, "too_close_to_tell": 4}, "mean_difference": 0.0543, "mean_absolute_difference_as_percent_of_the_mean_size": 0.5, "mean_absolute_difference_in_changes_between_members_as_percent_of_their_mean_size": 5.0}, "r²SCAN-D4 against ωB97M-V": {"on_each_member's_sign": {"agree": 7, "disagree": 0}, "on_each_pair's_order": {"agree": 17, "disagree": 0, "too_close_to_tell": 4}, "mean_difference": 0.0371, "mean_absolute_difference_as_percent_of_the_mean_size": 0.6, "mean_absolute_difference_in_changes_between_members_as_percent_of_their_mean_size": 8.7}, "B2GP-PLYP-D3(BJ) against ωB97M-V": {"on_each_member's_sign": {"agree": 7, "disagree": 0}, "on_each_pair's_order": {"agree": 17, "disagree": 0, "too_close_to_tell": 4}, "mean_difference": 0.0614, "mean_absolute_difference_as_percent_of_the_mean_size": 0.5, "mean_absolute_difference_in_changes_between_members_as_percent_of_their_mean_size": 6.7}, "CCSD(T) against ωB97M-V": {"on_each_member's_sign": {"agree": 7, "disagree": 0}, "on_each_pair's_order": {"agree": 17, "disagree": 0, "too_close_to_tell": 4}, "mean_difference": 0.186, "mean_absolute_difference_as_percent_of_the_mean_size": 1.6, "mean_absolute_difference_in_changes_between_members_as_percent_of_their_mean_size": 7.3}}}]}